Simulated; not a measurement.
{"formula": "Gd2YMg3Pd2Au", "space_group": "Amm2", "property": "magnetic ground state among collinear orders", "method": {"name": "r²SCAN", "program": "dft", "known_error": "On compounds whose moments are Gd's in our tests, it told rightly whether a magnet has a net moment or is an antiferromagnet in 74 of 88, and gave a net moment to 14 of the 68 antiferromagnets. Its competing phases and elements may have used any of our builds. Put on one zero, their energies agreed within 0.13 meV per atom in nine of ten, but about one magnetic run in fifty ended in another state."}, "notes": ["The moments are spins alone, and a site's is that within a sphere whose radius is about 0.4 of its atom's shortest bond.", "The values with spin–orbit coupling rest on a further run, with no atom moved and the spins started along c. All the others leave it out.", "r²SCAN can choose the wrong magnetic order in a metal."], "caution": "Some of these results are doubtful; see the notes after them.", "structure": {"cell": {"a": 4.084, "b": 13.042, "c": 7.501}, "sites": [["Gd", "4d", 0, 0.2075, 0], ["Y", "2a", 0, 0, 0.3779], ["Mg", "2b", 0.5, 0, 0.0402], ["Mg", "4e", 0.5, 0.1228, 0.668], ["Pd", "4e", 0.5, 0.1662, 0.2925], ["Au", "2a", 0, 0, 0.7917]], "relaxed_in": "r²SCAN", "starting_structure": "a calculated one from the Open Quantum Materials Database"}, "values": {"magnetic_order": "antiferromagnetic", "kind_of_order_is_decided_in_this_method": true, "net_moment_μB_per_formula_unit": 0.0, "site_moments_μB": {"Gd": [7.2, -7.2], "Y": [0.04, -0.04]}, "with_spin_orbit": {"sizes_of_spin_moments_μB": {"Gd": 7.17}}, "without_it_on_the_same_k_points": {"sizes_of_spin_moments_μB": {"Gd": 7.2}}, "list_of_orders": [{"order": "the ground state's order (spins opposed in all of the Gd–Gd pairs at 3.90 Å, all at 4.10 Å and none at 5.40 Å)", "energy_meV_per_magnetic_atom": -7.6}, {"order": "spins opposed in half of the Gd–Gd pairs at 3.90 Å, all at 4.10 Å and all at 5.40 Å", "energy_meV_per_magnetic_atom": -4.1}, {"order": "spins opposed in none of the Gd–Gd pairs at 3.90 Å, all at 4.10 Å and all at 5.40 Å", "energy_meV_per_magnetic_atom": -0.4}, {"order": "parallel spins", "energy_meV_per_magnetic_atom": 0}]}, "ground_state": {"method": "r²SCAN", "program": "dft", "energy_above_hull_meV_per_atom": 4}, "notes_on_the_results": {"notes": ["By their coarse meshes of k-points, the list's energies can be several meV off.", "Spins are opposed in all of the Gd–Gd pairs at 3.91 Å and in all at 4.08 Å. The spins form alternating (102) layers, 2.8 Å apart.", "This is the lowest state found from 13 collinear starts. The list's distances and energies, per Gd, are from rougher runs with fewer k-points, on the structure relaxed from parallel spins. With the two compared states relaxed and with the full k-points, this state lies 10.9 meV per Gd below parallel spins. The list leaves out further states, from +0.9 up."]}}